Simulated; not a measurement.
{"formula": "Na3GaCr2O6", "space_group": "C2/m", "property": "orbital make-up of the electronic states", "method": {"name": "r²SCAN+U (U = 1 eV on Cr), with Löwdin's projections of the states", "program": "our DFT code", "known_error": "In our tests on eleven compounds of Cr to Ni, VASP's U, which acts on other orbitals than our DFT code's, gave the d states 1 to 9 points more of the valence edge, in one made the lowest empty state another band's, and moved the d states' centre up by up to 0.4 eV and the anion's p down by up to 0.6 in the five where those were compared, while another choice of orbitals often changes a share by 10 to 60% of itself."}, "notes": ["Our DFT code projects the states on free atoms' orbitals, made orthogonal by Löwdin's method, and our own script averages over energy, so counts and shares are approximate.", "A shell's centre is the mean energy of the middle 80% of its filled states, over all its element's atoms, and its marks are the means around their 10% and 90% points. Its count includes its share of the bonds, so a formally empty shell has one too.", "What a shell has below the lowest energy that is counted, as in the 2s bands of N, O and F, is left out, so its count can be short.", "Energies are from the valence-band top, and states are counted down to −12 eV, or −17 for Ga 4s. A shell may have gaps between its marks, so its centre is a mean and needn't be a level. Weight in a distant band can pull a mark far out, and the centre too.", "The U lowers the filled states of the shell that it acts on and raises the empty ones, so these figures depend on its size.", "The shares of the highest filled and the lowest empty state are means over any states that are degenerate with them. Those within 0.3 eV can differ, since a flatter band nearby can outweigh that state.", "The rest of the states lies in shells that aren't named, such as most elements' outer s, or in no orbital, as between the atoms. Most metals' empty p shells aren't projected on, so their neighbours' counts and shares take in part of that weight.", "The remaining notes are on the crystal's structure and ground state.", "In our tests on oxides, the gap in r²SCAN with a U missed measured ones by 0.5 eV on average, and was about as often too wide as too narrow.", "r²SCAN+U can choose the wrong magnetic order, or give one to a crystal that really has none."], "values": {"filled_shells": {"Ga 4s": {"electrons_per_atom": 0.5, "centre_eV": -5.91, "lower_mark_eV": -6.4, "upper_mark_eV": -1.9}, "Ga 4p": {"electrons_per_atom": 0.7, "centre_eV": -4.28, "lower_mark_eV": -5.1, "upper_mark_eV": -1.9}, "Cr 3d": {"electrons_per_atom": 4.1, "centre_eV": -1.84, "lower_mark_eV": -4.8, "upper_mark_eV": -0.1}, "O 2p": {"electrons_per_atom": 5.1, "centre_eV": -2.91, "lower_mark_eV": -4.9, "upper_mark_eV": -1.2}}, "shares_within_0.3_eV_of_the_valence_band_top_percent": {"Cr 3d": 62, "O 2p": 33, "Ga 4p": 1, "the rest": 3}, "shares_within_0.3_eV_of_the_conduction_band_bottom_percent": {"Cr 3d": 71, "O 2p": 19, "Ga 4p": 1, "Ga 4s": 1, "the rest": 9}, "shares_of_the_highest_filled_state_percent": {"Cr 3d": 59, "O 2p": 38, "Ga 4p": 1, "the rest": 2}, "shares_of_the_lowest_empty_state_percent": {"Cr 3d": 71, "O 2p": 15, "Ga 4p": 1, "Ga 4s": 1, "the rest": 12}}, "structure": {"cell": {"a": 5.161, "b": 8.939, "c": 5.573, "beta": 107.98}, "sites": [["Na", "2a", 0, 0, 0], ["Na", "4g", 0, 0.3331, 0], ["Ga", "2d", 0, 0.5, 0.5], ["Cr", "4h", 0, 0.1667, 0.5], ["O", "4i", 0.234, 0, 0.6987], ["O", "8j", 0.2323, 0.3339, 0.6987]], "relaxed_in": "r²SCAN+U (U = 1 eV on Cr)", "starting_structure": "a calculated one from the Alexandria database"}, "ground_state": {"method": "r²SCAN+U", "program": "our DFT code", "energy_above_hull_meV_per_atom": 7, "magnetic_order": "antiferromagnetic"}, "run_times": {"this_property": ["Our DFT code, r²SCAN+U single point with density of states (12 atoms, 180 k-points, 1,859-point k-mesh for the density of states, spin-polarised): 1.8 min on 16 vCPUs (Intel Xeon)."]}}